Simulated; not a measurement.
{"formula": "La2AgGa7", "space_group": "P-4m2", "property": "relaxed structure and formation energy", "method": {"name": "r²SCAN", "program": "dft", "known_error": "On alloys and other crystals with few anions or none in our tests, it missed measured formation enthalpies by 0.05 eV per atom and volumes by 1.5% on average. Its competing phases and elements may have used any of our builds. Put on one zero, their energies agreed within 0.13 meV per atom in nine of ten, but about one magnetic run in fifty ended in another state."}, "notes": ["A learned potential took the relaxation's first steps, and DFT finished it. No distortion of lower symmetry was looked for, except any that an order of spins or orbitals brings, so the crystal may be unstable against one.", "The hull is built from a list of measured and predicted phases of these elements, in the same method. Most of those were relaxed by a learned potential and then loosely by DFT, which in a few left the potential's cell as it was.", "In our tests the cohesive energies of 22 transition metals missed by 0.4 eV per atom on average, and a compound carries its elements' errors in proportion.", "The states at the Fermi level are averaged over about 0.1 eV.", "A label such as Ga1 counts that element's sites, in the structure's order.", "The formation energy is relative to double hcp La, fcc Ag and α-Ga."], "structure": {"cell": {"a": 4.398, "c": 10.546}, "sites": [["La", "2g", 0, 0.5, 0.2506], ["Ag", "1a", 0, 0, 0], ["Ga", "1b", 0.5, 0.5, 0], ["Ga", "1c", 0.5, 0.5, 0.5], ["Ga", "1d", 0, 0, 0.5], ["Ga", "2g", 0, 0.5, 0.6319], ["Ga", "2g", 0, 0.5, 0.8663]], "relaxed_in": "r²SCAN", "before_relaxation": {"source": "a calculated one from the Open Quantum Materials Database", "space_group": "P-4m2", "cell": {"a": 4.425, "c": 10.608}, "sites": [["La", "2g", 0, 0.5, 0.2517], ["Ag", "1a", 0, 0, 0], ["Ga", "1b", 0.5, 0.5, 0], ["Ga", "1c", 0.5, 0.5, 0.5], ["Ga", "1d", 0, 0, 0.5], ["Ga", "2g", 0, 0.5, 0.6321], ["Ga", "2g", 0, 0.5, 0.866]]}}, "values": {"formation_energy_eV_per_atom": -0.57, "energy_above_hull_meV_per_atom": 0, "cohesive_energy_eV_per_atom": 3.63, "band_gap_eV": 0.0, "states_at_fermi_level_per_eV_per_atom": 0.18, "unenhanced_sommerfeld_coefficient_mJ_per_K2_per_mol_of_atoms": 0.41, "density_g_per_cm3": 7.11, "volume_Å3_per_atom": 20.4, "magnetic_order": "none", "dimensions_of_bonding": 3, "is_polar": false, "nearest_neighbours_Å": {"Ga–Ga": 2.47, "Ag–Ga": 2.61, "La–Ga": 3.35}, "neighbours": {"La": "14 Ga (8 at 3.35, 4 at 3.43 and 2 at 3.44 Å) and 2 Ag at 3.44 Å", "Ag": "8 Ga (4 at 2.61 and 4 at 3.11 Å) and 4 La at 3.44 Å [distorted cuboctahedron]", "Ga1": "4 Ga at 2.61 Å, 4 Ag at 3.11 Å and 4 La at 3.44 Å [distorted cuboctahedron]", "Ga2 and Ga3": "8 Ga (4 at 2.60 and 4 at 3.11 Å) and 4 La at 3.43 Å [distorted cuboctahedron]", "Ga4": "5 Ga (1 at 2.47 and 4 at 2.60 Å) and 4 La at 3.35 Å", "Ga5": "3 Ga (1 at 2.47 and 2 at 2.61 Å), 2 Ag at 2.61 Å and 4 La at 3.35 Å"}, "lowest_mixture_of_other_formulas": [{"formula": "LaAgGa3", "space_group": "I-4m2", "share_of_atoms": 0.5, "formation_energy_eV_per_atom": -0.572, "structure_is_by_analogy": true}, {"formula": "LaGa3", "space_group": "C2/m", "share_of_atoms": 0.267, "formation_energy_eV_per_atom": -0.682, "structure_is_by_analogy": true}, {"formula": "LaGa6", "space_group": "C2/m", "share_of_atoms": 0.233, "formation_energy_eV_per_atom": -0.419, "structure_is_from": "our own calculations"}], "energy_above_that_mixture_meV_per_atom": -4}, "notes_on_the_results": {"notes": ["Learned potentials relaxed some other structures of this formula and put them higher, and DFT didn't calculate them, so one may still be lower. The nearest is in space group P4mm, and is estimated to lie about 5 meV per atom higher.", "The relaxed crystal is itself among the listed phases, one from OQMD.", "No lower state came from starting with parallel spins.", "It has no gap, as the valence and conduction bands overlap, by at least 0.43 eV."]}, "run_times": {"relaxation_and_ground_state": ["The learned potential PET-MAD, first guess at the structure, which DFT may not use (10 atoms): 15 s on 4 vCPUs (AMD EPYC).", "r²SCAN single point, 5 runs (10 atoms): from 17 s (192 k-points, light settings) to 34 s (432 k-points) on 4 vCPUs, summing to 2.2 min.", "r²SCAN relaxation (10 atoms, 196 k-points, 5 steps): 10 s on 16 vCPUs (AMD EPYC).", "r²SCAN single point with band energies, 2 runs (10 atoms, 256 k-points): 14 s (bands at 121 k-points) and 26 s (bands at 357 k-points) on 16 vCPUs (AMD EPYC).", "r²SCAN single point with band energies, 2 runs (10 atoms, 256 k-points): 22 s (bands at 37 k-points) and 25 s (bands at 26 k-points) on 4 vCPUs.", "Together these used 26 vCPU-minutes."]}}